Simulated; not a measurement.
{"formula": "Cs3KAu4", "space_group": "Pmmm", "property": "relaxed structure and formation energy", "method": {"name": "r²SCAN", "program": "our DFT code", "known_error": "On alloys and other crystals with few anions or none in our tests, it missed measured formation enthalpies by 0.05 eV per atom and volumes by 1.5% on average. Its competing phases and elements may have used any of our builds. Put on one zero, their energies agreed within 0.13 meV per atom in nine of ten, but about one magnetic run in fifty ended in another state."}, "notes": ["A learned potential took the relaxation's first steps, and DFT finished it. No distortion of lower symmetry was looked for, except any that an order of spins or orbitals brings, so the crystal may be unstable against one.", "The values with spin–orbit coupling rest on a further run, with no atom moved. All the others leave it out. In our tests on six compounds, our DFT code and VASP differed by 0.01 eV per atom on average in the coupling's effect on the formation energy.", "The hull is built from a list of measured and predicted phases of these elements, in the same method. Most of those were relaxed by a learned potential and then loosely by DFT, which in a few left the potential's cell as it was.", "In our tests the cohesive energies of 22 transition metals missed by 0.4 eV per atom on average, and a compound carries its elements' errors in proportion.", "A label such as Cs1 counts that element's sites, in the structure's order.", "The formation energy is relative to bcc Cs, bcc K and fcc Au.", "Our list of phases has no other structure of this formula, so none was compared.", "In an intermetallic compound, boride, carbide or silicide of a transition metal, the gap in r²SCAN can be too wide as well as too narrow."], "values": {"formation_energy_eV_per_atom": -0.334, "energy_above_hull_meV_per_atom": 26, "cohesive_energy_eV_per_atom": 2.41, "band_gap_eV": 0.79, "gap_is_direct": false, "least_direct_gap_eV": 0.99, "density_g_per_cm3": 6.88, "volume_Å3_per_atom": 36.97, "magnetic_order": "none", "formation_energy_with_spin_orbit_eV_per_atom": -0.273, "band_gap_with_spin_orbit_eV": 0.76, "least_direct_gap_with_spin_orbit_eV": 0.95, "dimensions_of_bonding": 3, "is_polar": false, "nearest_neighbours_Å": {"K–Au": 3.46, "Cs–Au": 3.6}, "neighbours": {"Cs1": "8 Au (4 at 3.64 and 4 at 3.80 Å) and 6 Cs (2 at 4.19 and 4 at 4.23 Å)", "Cs2": "8 Au (2 at 3.60, 4 at 3.64 and 2 at 3.66 Å), 2 K at 4.17 Å and 4 Cs (2 at 4.19 and 2 at 4.23 Å)", "K": "8 Au (4 at 3.46 and 4 at 3.64 Å) and 4 Cs at 4.17 Å", "Au1": "8 Cs (4 at 3.64 and 4 at 3.66 Å)", "Au2": "4 Cs at 3.60 Å and 4 K at 3.64 Å", "Au3": "2 K at 3.46 Å and 6 Cs (4 at 3.64 and 2 at 3.80 Å)"}, "lowest_mixture_of_other_formulas": [{"formula": "CsAu", "space_group": "Cmcm", "share_of_atoms": 0.65, "formation_energy_eV_per_atom": -0.366, "structure_is_from": "Alexandria"}, {"formula": "Cs2K3Au4", "space_group": "P2_1/c", "share_of_atoms": 0.225, "formation_energy_eV_per_atom": -0.335, "structure_is_from": "Alexandria"}, {"formula": "K2Au3", "space_group": "Immm", "share_of_atoms": 0.125, "formation_energy_eV_per_atom": -0.369, "structure_is_from": "the Materials Project"}], "energy_above_that_mixture_meV_per_atom": 26}, "structure": {"cell": {"a": 4.192, "b": 5.953, "c": 11.85}, "sites": [["Cs", "1a", 0, 0, 0], ["Cs", "2r", 0, 0.5, 0.2534], ["K", "1c", 0, 0, 0.5], ["Au", "1f", 0.5, 0.5, 0], ["Au", "1h", 0.5, 0.5, 0.5], ["Au", "2s", 0.5, 0, 0.2674]], "relaxed_in": "r²SCAN", "before_relaxation": {"source": "a calculated one from the Alexandria database", "space_group": "Pmmm", "cell": {"a": 4.266, "b": 6.049, "c": 12.056}, "sites": [["Cs", "1a", 0, 0, 0], ["Cs", "2r", 0, 0.5, 0.2544], ["K", "1c", 0, 0, 0.5], ["Au", "1f", 0.5, 0.5, 0], ["Au", "1h", 0.5, 0.5, 0.5], ["Au", "2s", 0.5, 0, 0.2673]]}}, "notes_on_the_results": {"notes": ["The CsAu in the mixture lies 6 meV per atom below a measured form, which is in space group Pm-3m (COD 1517937).", "The relaxed crystal is itself among the listed phases, one from Alexandria.", "No moments survive from a start with parallel spins.", "The band gap is indirect, from the zone-boundary point k = (0.5, 0, 0) to the zone-boundary point k = (0, 0.5, 0). The least direct gap lies at the zone-boundary point k = (0.5, 0, 0). Here k is in the reciprocal axes of the conventional cell."]}, "run_times": {"relaxation_and_ground_state": ["The learned potential PET-MAD, first guess at the structure, which DFT may not use (8 atoms): 8 s on 4 vCPUs (AMD EPYC).", "Our DFT code, r²SCAN single point, 3 runs (8 atoms): from 10 s (24 k-points) to 18 s (192 k-points) on 4 vCPUs (Intel Xeon), summing to 42 s.", "Our DFT code, r²SCAN relaxation (8 atoms, 64 k-points, 6 steps): 26 s on 4 vCPUs (Intel Xeon).", "Our DFT code, r²SCAN relaxation (8 atoms, 140 k-points, 4 steps): 8 s on 16 vCPUs (Intel Xeon).", "Our DFT code, r²SCAN single point with band energies, 2 runs (8 atoms, 32 k-points): 13 s (bands at 21 k-points) and 21 s (bands at 74 k-points) on 4 vCPUs (Intel Xeon).", "Our DFT code, r²SCAN+SOC single point with band energies (8 atoms, 24 k-points, bands at 12 k-points): 9 s on 16 vCPUs (Intel Xeon).", "Together these used 12 vCPU-minutes."]}}